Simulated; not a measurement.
{"formula": "K3NaTe2", "space_group": "Ibam", "property": "electric field gradients and quadrupole couplings", "method": {"name": "r²SCAN+rVV10", "program": "dft", "known_error": "In our tests on 74 crystals, 83 quadrupole couplings of various elements lay typically 10% from the measured ones, and within 25% four times in five, though small ones can be far off."}, "notes": ["The gradients are for atoms at rest. Vzz is the tensor's principal value of largest size. A coupling is the size of eQVzz/h, for the isotope's tabulated quadrupole moment Q (Stone, IAEA, INDC(NDS)-0833, 2021). A site's number counts its element's sites in the structure's order.", "Spin–orbit coupling is left out, which can move the gradients at and beside Te. In our tests it moved some heavy elements' by next to nothing, and Bi's in Bi₂Se₃ by over half.", "The remaining notes are on the crystal's structure and ground state.", "The gap in r²SCAN+rVV10 is typically 20 to 30% too narrow, by our tests.", "With spin–orbit coupling a gap in r²SCAN+rVV10 is usually too narrow, so it needn't be nearer the real one than the gap without."], "caution": "Some of these results are doubtful; see the notes after them.", "structure": {"cell": {"a": 7.412, "b": 17.098, "c": 7.157}, "sites": [["K", "4a", 0, 0, 0.25], ["K", "8j", 0.2374, 0.3203, 0], ["Na", "4b", 0.5, 0, 0.25], ["Te", "8j", 0.2259, 0.6182, 0]], "relaxed_in": "r²SCAN+rVV10", "starting_structure": "a calculated one from the Alexandria database"}, "values": {"sites": {"K1": {"Vzz_1e21_V_per_m2": 1.63, "asymmetry": 0.08, "isotope": "39K", "quadrupole_coupling_size_MHz": 2.38, "highest_NQR_line_MHz": 1.19}, "K2": {"Vzz_1e21_V_per_m2": 1.11, "asymmetry": 0.22, "isotope": "39K", "quadrupole_coupling_size_MHz": 1.61, "highest_NQR_line_MHz": 0.814}, "Na": {"Vzz_1e21_V_per_m2": -0.38, "asymmetry": 0.81, "Vzz_axis": "along b", "isotope": "23Na", "quadrupole_coupling_size_MHz": 0.964, "highest_NQR_line_MHz": 0.532}, "Te": {"Vzz_1e21_V_per_m2": 6.28, "asymmetry": 0.62}}}, "ground_state": {"method": "r²SCAN+rVV10", "program": "dft", "energy_above_hull_meV_per_atom": 38, "magnetic_order": "none"}, "notes_on_the_results": {"notes": ["Where the asymmetry is near 1, Vzz's sign and axis say little."]}, "run_times": {"this_property": ["r²SCAN+rVV10 single point with electric field gradients (12 atoms, 96 k-points): 43 s on 4 vCPUs (Intel Xeon)."]}}